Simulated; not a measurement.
{"material": "A free film of tetragonal (P4₂/nmc) ZrO2 with (101) faces, 6 layers of cations thick, at its crystal's own lattice, bare, doped with 1 × (1 Ca for Zr and 1 O vacancy) in the cell", "series": ["A free film of tetragonal (P4₂/nmc) ZrO2 with (101) faces, 6 layers of cations thick, at its crystal's own lattice, bare, doped with 1 × (a dopant's neutral group) in the cell. What changes is the dopant.", "A free film of a compound in the phase tetragonal (P4₂/nmc) with (101) faces, 6 layers of cations thick, at its crystal's own lattice, bare, doped with 1 × (1 Ca for the host's cation and 1 O vacancy) in the cell. What changes is the compound.", "A free film of ZrO2, 6 layers of cations thick, with 4 in each, at its crystal's own lattice, doped with 1 × (1 Ca for Zr and 1 O vacancy) in the cell. What changes is the phase and its face."], "method": "Plane-wave PAW DFT in VASP 6.6.1, with static nuclei and a 600 eV cutoff, on a neutral periodic film of Zr23CaO47 with 14 Å of vacuum and a dipole correction. It was cut from the crystal's r²SCAN+rVV10 structure (indexed on a cell of 3.595, 3.595 and 5.204 Å at 90.0°, 90.0° and 90.0°), with a face of 7.189 × 7.275 Å at 60.4°. Energies are on a 1×2 k-mesh that is shifted off Γ. Levels are on a 2×2 one with Γ, which can miss a band's edge, and so are HSE06's energies, as differences from r²SCAN+rVV10's. One-shot HSE06 is HSE06's energy and levels on r²SCAN+rVV10's orbitals, without self-consistency. There is no vibrational energy, substrate or electrode. The cell has 24 cation sites, 4 in each layer, so the dopants aren't dilute. At each depth the learned potential PET-MAD, with an electrostatic term of ours, searched their sites and surroundings, from the undoped film's r²SCAN+rVV10 structure. The dopants stay in the named layers of cations, or for an anion beside them, and anything that only balances their charge may lie about a layer further. The middle is only 2 layers under a face's, so it isn't the bulk. It is both central layers, which dopants may share, so the sign of the vacuum's step there can depend on which the search took. r²SCAN+rVV10 relaxed the lowest few, with every atom free and steps from PET-MAD, and the other functionals' values are single points on the lowest that keeps the phase, or failing that the lowest. For the solution energy the undoped film takes up 1 cation of rock-salt CaO and gives off 1 cation of monoclinic ZrO2. By our own mark, a doped film keeps its phase if the bonds of the half of its cations that lie furthest from the dopants are, as vectors, within 0.16 Å of the undoped film's on average.", "known_errors": ["r²SCAN+rVV10's segregation energies, against 4 estimated from annealed surfaces (Y in ZrO2 and Al2O3, Ca in MgO and Mg in Al2O3): 143% off on average (our mark is 50%), and 3 are too large in size; 4 of 4 have the right sign. This missed our marks. Their trends across dopants, and the solution energies, are unchecked.", "The crystals' ionisation energies in HSE06, one-shot or self-consistent, against 9 from photoemission on oxides and GaN: 7% off on average (our mark is 10%), and 3 are too large in size; the changes between them are 71% off (mark 50%), and 24 of 27 go the right way. This missed our marks.", "A search with twice the effort, from another seed, found a lower form, by over 0.05 eV a cell, in 3 of 35 of the dopants' depths that keep their phase. The largest gain was 1.05 eV a cell, or 70% of their mean solution energy.", "In PBEsol, Quantum ESPRESSO's energies for each area differ from VASP's by 1.1% on average, in 82 of our bare films.", "On average over the 319 of our bare ZrO2 films that had both, one-shot HSE06 differs from self-consistent HSE06 by 0.2% in the energy for each area, +0.05 eV (+0.6%) in the ionisation energy and +0.12 eV (+2.4%) in the gap.", "A dopant's own empty level may be further off. One-shot gaps are wider than self-consistent ones by 10% in TiO2, 32% in CeO2, and within 5% of them in our other compounds that had both.", "A doped film often has several nearly tied forms, and which is lowest can change the vacuum's step by 1 eV, or as much as its whole size."], "doubts": ["Some of these results are doubtful; see the notes after them."], "thickness_at_the_crystal's_density_nm": 1.77, "segregation_energy_eV_per_Ca": {"about": "The film's energy with the dopants there, over that with them in its middle.", "in the top layer": {"r²SCAN+rVV10": -1.54, "r²SCAN": -1.465, "PBEsol": -1.399, "LDA": -1.494, "one-shot HSE06": -1.481, "methods_agree_on_the_sign": "yes"}, "in the second layer": {"r²SCAN+rVV10": -0.836, "r²SCAN": -0.819, "PBEsol": -0.796, "LDA": -0.838, "one-shot HSE06": -0.832, "methods_agree_on_the_sign": "yes"}}, "about_the_edges": "Against the vacuum beside each face. The film's own edges are its last filled and first empty levels, wherever in the film they lie.", "the_undoped_film's_own_edges_eV": {"r²SCAN+rVV10": {"top": {"ionisation_energy": 7.14, "electron_affinity": 2.93}, "bottom": {"ionisation_energy": 7.14, "electron_affinity": 2.93}, "gap": 4.21}, "one-shot HSE06": {"top": {"ionisation_energy": 7.88, "electron_affinity": 2.45}, "bottom": {"ionisation_energy": 7.88, "electron_affinity": 2.45}, "gap": 5.44}}, "about_the_sites": "Coordinations are Hoppe's effective ones, with their weighted bond lengths, and charges are Bader's. A vacancy's place is the undoped film's O site that is left over when the others are paired with the doped film's anions. Those often move so that two or more sites share the vacancy, and another of them, a few Å away, could then as well have been given.", "with_the_dopants": {"in the top layer": {"search": "PET-MAD relaxed 580 starts, of which 73 left the phase, and r²SCAN+rVV10 relaxed 1. Of PET-MAD's starts, 8 came from the forms that like dopants or hosts take.", "r²SCAN+rVV10_change_in_the_bonds_far_from_them_A": 0.03, "that_change_in_each_layer_from_the_top_A": [0.48, 0.23, 0.06, 0.01, 0.02, 0.05], "solution_energy_eV_per_Ca": {"r²SCAN+rVV10": -1.303, "r²SCAN": -1.374, "PBEsol": -1.316, "LDA": -1.236, "one-shot HSE06": -1.524, "methods_agree_on_the_sign": "yes"}, "change_from_the_undoped_film_in_the_top's_vacuum_over_the_bottom's_eV": {"r²SCAN+rVV10": -0.53, "r²SCAN": -0.53, "PBEsol": -0.54, "LDA": -0.53}, "the_film's_own_edges_eV": {"r²SCAN+rVV10": {"top": {"ionisation_energy": 6.46, "electron_affinity": 2.35}, "bottom": {"ionisation_energy": 6.99, "electron_affinity": 2.89}, "gap": 4.1}, "one-shot HSE06": {"top": {"ionisation_energy": 7.22, "electron_affinity": 1.86}, "bottom": {"ionisation_energy": 7.76, "electron_affinity": 2.4}, "gap": 5.36}}, "r²SCAN+rVV10_sites": [{"what": "Ca", "depth_under_the_top_layer_A": -0.01, "coordination": 6.6, "bond_A": 2.408, "bader_charge_e": 1.62}, {"what": "O vacancy", "depth_under_the_top_layer_A": 0.69, "distances_to_those_before_A": [4.04]}]}, "in the second layer": {"search": "PET-MAD relaxed 583 starts, of which 98 left the phase, and r²SCAN+rVV10 relaxed 3. Of PET-MAD's starts, 11 came from the forms that like dopants or hosts take. The others ended +0.00 and +0.07 eV from this one.", "r²SCAN+rVV10_change_in_the_bonds_far_from_them_A": 0.02, "that_change_in_each_layer_from_the_top_A": [0.53, 0.35, 0.12, 0.04, 0.01, 0.01], "solution_energy_eV_per_Ca": {"r²SCAN+rVV10": -0.599, "r²SCAN": -0.728, "PBEsol": -0.713, "LDA": -0.58, "one-shot HSE06": -0.875, "methods_agree_on_the_sign": "yes"}, "change_from_the_undoped_film_in_the_top's_vacuum_over_the_bottom's_eV": {"r²SCAN+rVV10": -0.86, "r²SCAN": -0.86, "PBEsol": -0.79, "LDA": -0.8}, "the_film's_own_edges_eV": {"r²SCAN+rVV10": {"top": {"ionisation_energy": 6.28, "electron_affinity": 2.03}, "bottom": {"ionisation_energy": 7.14, "electron_affinity": 2.89}, "gap": 4.25}, "one-shot HSE06": {"top": {"ionisation_energy": 7.02, "electron_affinity": 1.54}, "bottom": {"ionisation_energy": 7.89, "electron_affinity": 2.4}, "gap": 5.48}}, "r²SCAN+rVV10_sites": [{"what": "Ca", "depth_under_the_top_layer_A": 2.88, "coordination": 7.7, "bond_A": 2.387, "bader_charge_e": 1.6}, {"what": "O vacancy", "depth_under_the_top_layer_A": 0.69, "distances_to_those_before_A": [4.05]}]}, "in the middle": {"search": "PET-MAD relaxed 658 starts, of which 547 left the phase, and r²SCAN+rVV10 relaxed 3. Of PET-MAD's starts, 10 came from the forms that like dopants or hosts take. The others ended -0.06 (out of the phase) and +0.12 eV from this one.", "r²SCAN+rVV10_change_in_the_bonds_far_from_them_A": 0.14, "that_change_in_each_layer_from_the_top_A": [0.05, 0.05, 0.13, 0.38, 0.53, 0.39], "solution_energy_eV_per_Ca": {"r²SCAN+rVV10": 0.237, "r²SCAN": 0.091, "PBEsol": 0.083, "LDA": 0.258, "one-shot HSE06": -0.043, "methods_agree_on_the_sign": "no"}, "change_from_the_undoped_film_in_the_top's_vacuum_over_the_bottom's_eV": {"r²SCAN+rVV10": 0.29, "r²SCAN": 0.28, "PBEsol": 0.26, "LDA": 0.26}, "the_film's_own_edges_eV": {"r²SCAN+rVV10": {"top": {"ionisation_energy": 7.15, "electron_affinity": 2.91}, "bottom": {"ionisation_energy": 6.87, "electron_affinity": 2.63}, "gap": 4.24}, "one-shot HSE06": {"top": {"ionisation_energy": 7.89, "electron_affinity": 2.43}, "bottom": {"ionisation_energy": 7.61, "electron_affinity": 2.14}, "gap": 5.46}}, "r²SCAN+rVV10_sites": [{"what": "Ca", "depth_under_the_top_layer_A": 8.9, "coordination": 7.7, "bond_A": 2.392, "bader_charge_e": 1.6}, {"what": "O vacancy", "depth_under_the_top_layer_A": 11.18, "distances_to_those_before_A": [4.11]}]}}, "r²SCAN+rVV10_structure_with_the_dopants_in_the_top_layer": {"cell_A": [[7.189, 0.0, 0.0], [3.595, 6.325, 0.0], [0.0, 0.0, 30.5]], "fractional_positions": {"O": "0.6150 0.2650 0.7710; 0.1467 0.7906 0.7594; 0.5574 0.7907 0.7593; 0.1508 0.1933 0.7587; 0.7717 0.9513 0.7167; 0.7789 0.4109 0.7125; 0.3051 0.4110 0.7125; 0.4170 0.6608 0.6759; 0.9878 0.0570 0.6701; 0.4498 0.0573 0.6701; 0.9376 0.6196 0.6671; 0.6016 0.2917 0.6299; 0.1059 0.2829 0.6232; 0.6208 0.7356 0.6145; 0.1380 0.7356 0.6145; 0.7661 0.9613 0.5775; 0.2679 0.9580 0.5720; 0.3029 0.3923 0.5673; 0.7994 0.3923 0.5673; 0.9371 0.6204 0.5279; 0.4376 0.6192 0.5269; 0.9633 0.0557 0.5175; 0.4743 0.0560 0.5175; 0.1048 0.2839 0.4791; 0.6052 0.2835 0.4788; 0.6394 0.7162 0.4696; 0.1382 0.7162 0.4696; 0.2739 0.9454 0.4308; 0.7744 0.9443 0.4304; 0.3064 0.3804 0.4209; 0.8073 0.3805 0.4209; 0.4447 0.6059 0.3819; 0.9448 0.6058 0.3817; 0.9740 0.0443 0.3730; 0.4741 0.0443 0.3730; 0.6103 0.2698 0.3327; 0.1104 0.2698 0.3327; 0.1431 0.7099 0.3244; 0.6441 0.7098 0.3244; 0.2835 0.9318 0.2868; 0.7830 0.9329 0.2865; 0.3101 0.3696 0.2784; 0.8102 0.3692 0.2784; 0.4496 0.5941 0.2357; 0.9492 0.5948 0.2357; 0.4804 0.0419 0.2291; 0.9828 0.0414 0.2290", "Ca": "0.9483 0.5983 0.7415", "Zr": "0.4546 0.5857 0.7414; 0.9320 0.1028 0.7410; 0.4600 0.1030 0.7410; 0.7838 0.9272 0.6475; 0.7836 0.4377 0.6457; 0.2736 0.4374 0.6457; 0.2815 0.9316 0.6386; 0.6209 0.2532 0.5472; 0.1154 0.2640 0.5470; 0.1186 0.7585 0.5463; 0.6176 0.7586 0.5463; 0.4569 0.5800 0.4505; 0.9566 0.5805 0.4499; 0.4554 0.0838 0.4497; 0.9540 0.0839 0.4497; 0.2935 0.9052 0.3543; 0.7933 0.9056 0.3540; 0.2893 0.4115 0.3522; 0.7894 0.4114 0.3522; 0.6267 0.2301 0.2598; 0.1280 0.2279 0.2598; 0.1253 0.7444 0.2560; 0.6255 0.7443 0.2560"}}, "notes_on_the_results": {"doubts": ["The film with the dopants in the middle is only metastable. Another, in which the bonds far from them change by 0.61 Å, lies 0.06 eV a cell lower in r²SCAN+rVV10. No barrier towards the lower film was calculated, so this one may only rest on a shoulder on the way there.", "With the dopants in the middle, the bonds of a face's layer change by 0.39 Å, though the film passes our mark, so the values that count from it include that rearrangement.", "The undoped film may have such a lower form too, whether or not its own record has found one, so this doesn't show that the dopants cause it."]}, "run_times": ["a crystal's r²SCAN+rVV10 relaxation in VASP, with steps from PET-MAD, 2 runs (12 atoms): 274 to 305 s each on 16 vCPUs (AMD EPYC).", "a search of the faces with the learned potential PET-MAD, 2 runs (72 atoms): 197 to 273 s each on 16 vCPUs (Intel Xeon).", "a film's r²SCAN+rVV10 relaxation in VASP, with steps from PET-MAD, 10 runs (71 to 72 atoms): 812 to 2,962 s each on 16 vCPUs (AMD EPYC, Intel Xeon).", "a search of the dopants' sites with the learned potential PET-MAD, 12 runs (71 atoms): 261 to 553 s each on 32 vCPUs (AMD EPYC, Intel Xeon).", "a search of the dopants' sites with the learned potential PET-MAD, 6 runs (71 atoms): 20 to 157 s each on 8 vCPUs (AMD EPYC, Intel Xeon).", "a film's single points in VASP, in r²SCAN+rVV10, r²SCAN, PBEsol and the LDA, with Bader's charges by critic2, 4 runs (71 to 72 atoms): 1,529 to 3,452 s each on 16 vCPUs (AMD EPYC, Intel Xeon).", "a film's one-shot HSE06 single point in VASP, after one in r²SCAN+rVV10, 4 runs (71 to 72 atoms): 1,185 to 1,350 s each on 32 vCPUs (AMD EPYC, Intel Xeon).", "a crystal's single points in VASP, in r²SCAN+rVV10, r²SCAN, PBEsol and the LDA, with Bader's charges by critic2, 2 runs (2 to 12 atoms): 56 to 263 s each on 8 vCPUs (AMD EPYC).", "a crystal's one-shot HSE06 single point in VASP, after one in r²SCAN+rVV10, 3 runs (2 to 12 atoms): 34 to 312 s each on 8 vCPUs (AMD EPYC).", "a crystal's r²SCAN+rVV10 relaxation in VASP, with steps from PET-MAD (2 atoms): 96 s on 8 vCPUs (AMD EPYC).", "a crystal's single points in VASP, in r²SCAN+rVV10, r²SCAN, PBEsol and the LDA, with Bader's charges by critic2 (12 atoms): 179 s on 16 vCPUs (AMD EPYC)."]}